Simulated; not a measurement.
{"material": "amorphous Al₀.₅Dy₀.₅O₁.₀₉N₀.₂₇ on 4H-SiC", "family": "amorphous insulators on GaN and silicon carbide", "design": {"channel": "4H-SiC", "host": "Al", "guest": "Dy", "share": 0.5, "nitrogen": 0.2}, "what": "one periodic stack of amorphous Al₀.₅Dy₀.₅O₁.₀₉N₀.₂₇ and 4H-SiC(0001), with two interfaces", "formula": "Al22Dy22C120H24N14O57Si120", "method": "Quenched from the melt with the learned potential PET-MAD, and partly relaxed in r²SCAN (our DFT code) with the channel's inner planes held. The barriers use this stack's line-up, HSE06 edges for the channel, and dielectric-dependent PBE0 edges for the vibrating glass. The channel is two mirrored halves, whose backs are capped with hydrogen and face each other across a gap.", "check_against_measurements": {"summary": "Barriers for holes were compared with 18 photoemission values from three groups, mostly of simple oxides on GaN. A change of insulator within one group's values was 0.63 eV off, against 1.03 eV for predicting no change, but among the metal oxides alone it was hardly better than predicting no change. Barriers for electrons failed the same check (1.6 eV off, no better than no change), and oxynitrides, the interface's own dipole and the other properties are unchecked.", "properties": {"barrier for holes": {"bar": "missed, with an error in a change of 0.63 eV, where 0.5 was allowed and predicting no change gives 1.03", "least_change_taken_as_resolved": "0.65 eV"}}, "failed": {"barrier for electrons": "an error in a change of 1.63 eV, against a bar of 0.50 and 1.60 for predicting no change"}}, "known_limit": "Against 12 measured cases on GaN and SiC, ten of this method's conduction edges were within about 0.8 eV, as often high as low. MgO's was about 3 eV too low, and that of an oxide of Al and Ti 1.5 eV too high. So a change in the barrier for electrons between insulators was no better than predicting none. Where our DFT code holds a lanthanide's 4f shell in the core, it uses pslibrary's PAW files with an added f projector. That projector was set by agreement with VASP, so a repeat in VASP isn't wholly independent.", "caveats": ["The learned potential treated Dy as Y. DFT has Dy with its 4f shell in the core, so the edges leave out any 4f levels.", "By our own rule, a cell is partly crystallised if its cations' strongest Bragg peak is over half a perfect crystal's. Glassy ones have 0.15 to 0.4 of it, and some lie between.", "The hybrid's gaps of these glasses can miss those of real films by about 2 eV either way. Silica's is 9.9 eV against a measured 8.9 (Afanas'ev and Stesmans, 2000), and MgO's barriers on GaN are 2.3 eV for holes and 0.1 for electrons, against a measured 1.2 and 2.8 (Supardan and colleagues, 2019)."], "against_photoemission": "This very pair wasn't compared. In the check's Al₂O₃ on 4H-SiC, the insulator's conduction edge over the channel's valence edge is 0.82 eV below one group's measured value, and the barrier for holes is 0.71 eV above one group's measured value. In the check's Al₂Hf₂O₇ on 4H-SiC, the insulator's conduction edge over the channel's valence edge is 0.24 eV below one group's measured value, and the barrier for holes is 1.01 eV above one group's measured value. Nitrogen moves the valence edge, and this design may miss by another amount.", "quench_ps": 13.8, "partly_crystallised": false, "strongest_bragg_peak_of_the_cations": 0.423, "barriers_ev": {"electrons": 0.032, "holes": 1.696}, "r2scan_gap_at_one_k_point_ev": 2.217, "largest_force_left_ev_angstrom": 0.26, "structure_from_learned_potential": {"lattice_angstrom": [[9.228, 5.328, 0.0], [-9.228, 5.328, 0.0], [0.0, 0.0, 45.927]], "sites_fractional": [["Si", 0.0035, 0.5006, 0.5971], ["Si", 0.1689, 0.8329, 0.5949], ["Si", 0.0122, 0.0026, 0.5983], ["Si", 0.1684, 0.3384, 0.5951], ["Si", 0.3355, 0.6683, 0.5976], ["Si", 0.3386, 0.1654, 0.5958], ["Si", 0.5034, 0.5011, 0.5961], ["Si", 0.6693, 0.8384, 0.6007], ["Si", 0.5023, 0.0022, 0.5966], ["Si", 0.6709, 0.3376, 0.5974], ["Si", 0.8396, 0.6696, 0.595], ["Si", 0.8405, 0.1705, 0.5975], ["C", 0.1695, 0.6662, 0.5829], ["C", 0.3367, 0.9993, 0.5822], ["C", 0.1724, 0.1709, 0.5832], ["C", 0.3381, 0.5031, 0.5831], ["C", 0.5035, 0.8357, 0.5841], ["C", 0.5039, 0.3353, 0.5829], ["C", 0.67, 0.671, 0.5844], ["C", 0.8387, 0.0013, 0.5852], ["C", 0.6709, 0.1694, 0.5845], ["C", 0.8369, 0.5017, 0.5828], ["C", 0.0032, 0.835, 0.5821], ["C", 0.0013, 0.3345, 0.582], ["Si", 0.1671, 0.6663, 0.5419], ["Si", 0.334, 0.9996, 0.5414], ["Si", 0.1671, 0.1672, 0.542], ["Si", 0.3343, 0.5006, 0.5418], ["Si", 0.5008, 0.8338, 0.5425], ["Si", 0.5006, 0.3339, 0.5418], ["Si", 0.6671, 0.6681, 0.5423], ["Si", 0.834, 0.9999, 0.543], ["Si", 0.6675, 0.1672, 0.5424], ["Si", 0.8339, 0.5001, 0.5418], ["Si", 0.0001, 0.8337, 0.5414], ["Si", 0.9997, 0.3331, 0.5415], ["C", 0.1667, 0.5, 0.5283], ["C", 0.3333, 0.8333, 0.5283], ["C", 0.1667, 1.0, 0.5283], ["C", 0.3333, 0.3333, 0.5283], ["C", 0.5, 0.6667, 0.5283], ["C", 0.5, 0.1667, 0.5283], ["C", 0.6667, 0.5, 0.5283], ["C", 0.8333, 0.8333, 0.5283], ["C", 0.6667, 1.0, 0.5283], ["C", 0.8333, 0.3333, 0.5283], ["C", 0.0, 0.6667, 0.5283], ["C", 0.0, 0.1667, 0.5283], ["Si", 0.1667, 0.5, 0.487], ["Si", 0.3333, 0.8333, 0.487], ["Si", 0.1667, 1.0, 0.487], ["Si", 0.3333, 0.3333, 0.487], ["Si", 0.5, 0.6667, 0.487], ["Si", 0.5, 0.1667, 0.487], ["Si", 0.6667, 0.5, 0.487], ["Si", 0.8333, 0.8333, 0.487], ["Si", 0.6667, 1.0, 0.487], ["Si", 0.8333, 0.3333, 0.487], ["Si", 0.0, 0.6667, 0.487], ["Si", 0.0, 0.1667, 0.487], ["C", 0.1667, 0.6667, 0.4733], ["C", 0.3333, 0.0, 0.4733], ["C", 0.1667, 0.1667, 0.4733], ["C", 0.3333, 0.5, 0.4733], ["C", 0.5, 0.8333, 0.4733], ["C", 0.5, 0.3333, 0.4733], ["C", 0.6667, 0.6667, 0.4733], ["C", 0.8333, 0.0, 0.4733], ["C", 0.6667, 0.1667, 0.4733], ["C", 0.8333, 0.5, 0.4733], ["C", 0.0, 0.8333, 0.4733], ["C", 0.0, 0.3333, 0.4733], ["Si", 0.1667, 0.6667, 0.4322], ["Si", 0.3333, 0.0, 0.4322], ["Si", 0.1667, 0.1667, 0.4322], ["Si", 0.3333, 0.5, 0.4322], ["Si", 0.5, 0.8333, 0.4322], ["Si", 0.5, 0.3333, 0.4322], ["Si", 0.6667, 0.6667, 0.4322], ["Si", 0.8333, 0.0, 0.4322], ["Si", 0.6667, 0.1667, 0.4322], ["Si", 0.8333, 0.5, 0.4322], ["Si", 0.0, 0.8333, 0.4322], ["Si", 0.0, 0.3333, 0.4322], ["C", 1.0, 0.5, 0.4186], ["C", 0.1667, 0.8333, 0.4186], ["C", 0.0, 0.0, 0.4186], ["C", 0.1667, 0.3333, 0.4186], ["C", 0.3333, 0.6667, 0.4186], ["C", 0.3333, 0.1667, 0.4186], ["C", 0.5, 0.5, 0.4186], ["C", 0.6667, 0.8333, 0.4186], ["C", 0.5, 1.0, 0.4186], ["C", 0.6667, 0.3333, 0.4186], ["C", 0.8333, 0.6667, 0.4186], ["C", 0.8333, 0.1667, 0.4186], ["Si", 1.0, 0.5, 0.3774], ["Si", 0.1667, 0.8333, 0.3774], ["Si", 0.0, 0.0, 0.3774], ["Si", 0.1667, 0.3333, 0.3774], ["Si", 0.3333, 0.6667, 0.3774], ["Si", 0.3333, 0.1667, 0.3774], ["Si", 0.5, 0.5, 0.3774], ["Si", 0.6667, 0.8333, 0.3774], ["Si", 0.5, 1.0, 0.3774], ["Si", 0.6667, 0.3333, 0.3774], ["Si", 0.8333, 0.6667, 0.3774], ["Si", 0.8333, 0.1667, 0.3774], ["C", 0.1667, 0.6667, 0.3637], ["C", 0.3333, 0.0, 0.3637], ["C", 0.1667, 0.1667, 0.3637], ["C", 0.3333, 0.5, 0.3637], ["C", 0.5, 0.8333, 0.3637], ["C", 0.5, 0.3333, 0.3637], ["C", 0.6667, 0.6667, 0.3637], ["C", 0.8333, 0.0, 0.3637], ["C", 0.6667, 0.1667, 0.3637], ["C", 0.8333, 0.5, 0.3637], ["C", 0.0, 0.8333, 0.3637], ["C", 0.0, 0.3333, 0.3637], ["H", 0.1667, 0.6667, 0.3404], ["H", 0.3333, 0.0, 0.3404], ["H", 0.1667, 0.1667, 0.3404], ["H", 0.3333, 0.5, 0.3404], ["H", 0.5, 0.8333, 0.3404], ["H", 0.5, 0.3333, 0.3404], ["H", 0.6667, 0.6667, 0.3404], ["H", 0.8333, 0.0, 0.3404], ["H", 0.6667, 0.1667, 0.3404], ["H", 0.8333, 0.5, 0.3404], ["H", 0.0, 0.8333, 0.3404], ["H", 0.0, 0.3333, 0.3404], ["Si", 0.9974, 0.501, 0.0015], ["Si", 0.1659, 0.8362, 0.0], ["Si", 0.9984, 0.0172, 0.997], ["Si", 0.1674, 0.3416, 0.0012], ["Si", 0.3319, 0.6684, 0.9985], ["Si", 0.3315, 0.1707, 0.9978], ["Si", 0.4982, 0.5031, 0.9978], ["Si", 0.6674, 0.8357, 0.0004], ["Si", 0.4938, 0.0025, 0.9994], ["Si", 0.6623, 0.3355, 0.0], ["Si", 0.831, 0.6685, 0.999], ["Si", 0.8239, 0.1682, 0.0024], ["C", 0.1654, 0.668, 0.0134], ["C", 0.3301, 0.0033, 0.0135], ["C", 0.166, 0.1724, 0.0132], ["C", 0.3345, 0.5058, 0.0135], ["C", 0.4982, 0.8357, 0.0126], ["C", 0.4975, 0.3366, 0.0128], ["C", 0.6654, 0.6677, 0.0132], ["C", 0.8313, 0.0044, 0.0138], ["C", 0.6594, 0.1685, 0.0145], ["C", 0.8313, 0.5029, 0.0138], ["C", 0.9976, 0.8414, 0.0111], ["C", 0.9964, 0.3341, 0.0142], ["Si", 0.1669, 0.667, 0.0547], ["Si", 0.3329, 0.001, 0.0545], ["Si", 0.1666, 0.167, 0.0544], ["Si", 0.3342, 0.5013, 0.0546], ["Si", 0.4993, 0.8334, 0.0543], ["Si", 0.4993, 0.3339, 0.0542], ["Si", 0.6663, 0.6662, 0.0544], ["Si", 0.8335, 0.0006, 0.0549], ["Si", 0.6647, 0.1667, 0.0552], ["Si", 0.8328, 0.5008, 0.0549], ["Si", 0.9995, 0.8356, 0.0537], ["Si", 0.9996, 0.3333, 0.0553], ["C", 0.1667, 0.5, 0.0684], ["C", 0.3333, 0.8333, 0.0684], ["C", 0.1667, 1.0, 0.0684], ["C", 0.3333, 0.3333, 0.0684], ["C", 0.5, 0.6667, 0.0684], ["C", 0.5, 0.1667, 0.0684], ["C", 0.6667, 0.5, 0.0684], ["C", 0.8333, 0.8333, 0.0684], ["C", 0.6667, 1.0, 0.0684], ["C", 0.8333, 0.3333, 0.0684], ["C", 0.0, 0.6667, 0.0684], ["C", 0.0, 0.1667, 0.0684], ["Si", 0.1667, 0.5, 0.1096], ["Si", 0.3333, 0.8333, 0.1096], ["Si", 0.1667, 1.0, 0.1096], ["Si", 0.3333, 0.3333, 0.1096], ["Si", 0.5, 0.6667, 0.1096], ["Si", 0.5, 0.1667, 0.1096], ["Si", 0.6667, 0.5, 0.1096], ["Si", 0.8333, 0.8333, 0.1096], ["Si", 0.6667, 1.0, 0.1096], ["Si", 0.8333, 0.3333, 0.1096], ["Si", 0.0, 0.6667, 0.1096], ["Si", 0.0, 0.1667, 0.1096], ["C", 0.1667, 0.6667, 0.1234], ["C", 0.3333, 0.0, 0.1234], ["C", 0.1667, 0.1667, 0.1234], ["C", 0.3333, 0.5, 0.1234], ["C", 0.5, 0.8333, 0.1234], ["C", 0.5, 0.3333, 0.1234], ["C", 0.6667, 0.6667, 0.1234], ["C", 0.8333, 0.0, 0.1234], ["C", 0.6667, 0.1667, 0.1234], ["C", 0.8333, 0.5, 0.1234], ["C", 0.0, 0.8333, 0.1234], ["C", 0.0, 0.3333, 0.1234], ["Si", 0.1667, 0.6667, 0.1645], ["Si", 0.3333, 0.0, 0.1645], ["Si", 0.1667, 0.1667, 0.1645], ["Si", 0.3333, 0.5, 0.1645], ["Si", 0.5, 0.8333, 0.1645], ["Si", 0.5, 0.3333, 0.1645], ["Si", 0.6667, 0.6667, 0.1645], ["Si", 0.8333, 0.0, 0.1645], ["Si", 0.6667, 0.1667, 0.1645], ["Si", 0.8333, 0.5, 0.1645], ["Si", 0.0, 0.8333, 0.1645], ["Si", 0.0, 0.3333, 0.1645], ["C", 1.0, 0.5, 0.1781], ["C", 0.1667, 0.8333, 0.1781], ["C", 0.0, 0.0, 0.1781], ["C", 0.1667, 0.3333, 0.1781], ["C", 0.3333, 0.6667, 0.1781], ["C", 0.3333, 0.1667, 0.1781], ["C", 0.5, 0.5, 0.1781], ["C", 0.6667, 0.8333, 0.1781], ["C", 0.5, 1.0, 0.1781], ["C", 0.6667, 0.3333, 0.1781], ["C", 0.8333, 0.6667, 0.1781], ["C", 0.8333, 0.1667, 0.1781], ["Si", 1.0, 0.5, 0.2193], ["Si", 0.1667, 0.8333, 0.2193], ["Si", 0.0, 0.0, 0.2193], ["Si", 0.1667, 0.3333, 0.2193], ["Si", 0.3333, 0.6667, 0.2193], ["Si", 0.3333, 0.1667, 0.2193], ["Si", 0.5, 0.5, 0.2193], ["Si", 0.6667, 0.8333, 0.2193], ["Si", 0.5, 1.0, 0.2193], ["Si", 0.6667, 0.3333, 0.2193], ["Si", 0.8333, 0.6667, 0.2193], ["Si", 0.8333, 0.1667, 0.2193], ["C", 0.1667, 0.6667, 0.233], ["C", 0.3333, 0.0, 0.233], ["C", 0.1667, 0.1667, 0.233], ["C", 0.3333, 0.5, 0.233], ["C", 0.5, 0.8333, 0.233], ["C", 0.5, 0.3333, 0.233], ["C", 0.6667, 0.6667, 0.233], ["C", 0.8333, 0.0, 0.233], ["C", 0.6667, 0.1667, 0.233], ["C", 0.8333, 0.5, 0.233], ["C", 0.0, 0.8333, 0.233], ["C", 0.0, 0.3333, 0.233], ["H", 0.1667, 0.6667, 0.2563], ["H", 0.3333, 0.0, 0.2563], ["H", 0.1667, 0.1667, 0.2563], ["H", 0.3333, 0.5, 0.2563], ["H", 0.5, 0.8333, 0.2563], ["H", 0.5, 0.3333, 0.2563], ["H", 0.6667, 0.6667, 0.2563], ["H", 0.8333, 0.0, 0.2563], ["H", 0.6667, 0.1667, 0.2563], ["H", 0.8333, 0.5, 0.2563], ["H", 0.0, 0.8333, 0.2563], ["H", 0.0, 0.3333, 0.2563], ["O", 0.6972, 0.6799, 0.9063], ["Al", 0.2513, 0.0203, 0.8328], ["Dy", 0.2333, 0.4953, 0.9253], ["N", 0.4251, 0.164, 0.7499], ["Dy", 0.8568, 0.8423, 0.9336], ["O", 0.8141, 0.4501, 0.9177], ["O", 0.1746, 0.3533, 0.9654], ["Al", 0.76, 0.7066, 0.705], ["O", 0.3386, 0.6637, 0.633], ["O", 0.8434, 0.6653, 0.6321], ["O", 0.7182, 0.048, 0.6891], ["O", 0.9368, 0.2847, 0.9228], ["Al", 0.598, 0.1678, 0.7479], ["O", 0.1685, 0.8233, 0.9646], ["Dy", 0.2616, 0.2999, 0.8634], ["N", 0.2127, 0.6037, 0.8035], ["O", 0.0492, 0.23, 0.6794], ["Al", 0.1098, 0.65, 0.7761], ["Dy", 0.7519, 0.2938, 0.8195], ["O", 0.003, 0.4868, 0.6321], ["O", 0.1444, 0.8358, 0.8423], ["O", 0.8018, 0.1737, 0.9665], ["Al", 0.5777, 0.5074, 0.8403], ["Dy", 0.2965, 0.7663, 0.8719], ["O", 0.6739, 0.5391, 0.6849], ["N", 0.0986, 0.9828, 0.7663], ["Dy", 0.1524, 0.363, 0.7233], ["Al", 0.6195, 0.6846, 0.759], ["O", 0.6742, 0.3585, 0.6329], ["O", 0.9588, 0.3103, 0.8011], ["O", 0.572, 0.9867, 0.7477], ["Al", 0.8753, 0.1136, 0.9387], ["Dy", 0.4236, 0.8402, 0.7965], ["O", 0.3689, 0.0354, 0.8034], ["O", 0.4692, 0.6815, 0.7751], ["N", 0.5951, 0.5012, 0.7555], ["Dy", 0.4597, 0.6359, 0.665], ["O", 0.4862, 0.8338, 0.8425], ["O", 0.9317, 0.4905, 0.839], ["O", 0.4641, 0.8501, 0.6853], ["O", 0.1585, 0.8305, 0.6302], ["Al", 0.8296, 0.3422, 0.9473], ["N", 0.9963, 0.0592, 0.9588], ["O", 0.9472, 0.3929, 0.6867], ["O", 0.8776, 0.824, 0.6794], ["N", 0.9343, 0.6487, 0.7847], ["O", 0.6828, 0.8447, 0.9651], ["Al", 0.0803, 0.456, 0.8266], ["Al", 0.9169, 0.3376, 0.7639], ["N", 0.9251, 0.2137, 0.7383], ["Al", 0.0055, 0.345, 0.6521], ["O", 0.8561, 0.1819, 0.634], ["Al", 0.8238, 0.2292, 0.7067], ["Dy", 0.3177, 0.9644, 0.6651], ["Dy", 0.4175, 0.3052, 0.7851], ["N", 0.6608, 0.8477, 0.6387], ["O", 0.9875, 0.4865, 0.9654], ["Dy", 0.0117, 0.6602, 0.9336], ["Dy", 0.2886, 0.9932, 0.9323], ["O", 0.1922, 0.1468, 0.8236], ["Al", 0.7427, 0.4957, 0.7754], ["Al", 0.3257, 0.5201, 0.7918], ["N", 0.3229, 0.1726, 0.9609], ["Dy", 0.9894, 0.6007, 0.7067], ["N", 0.1169, 0.3908, 0.8596], ["Al", 0.5923, 0.9095, 0.716], ["Al", 0.2743, 0.9962, 0.7654], ["O", 0.3479, 0.1544, 0.6307], ["Al", 0.5234, 0.236, 0.8705], ["Dy", 0.5008, 0.3329, 0.7133], ["O", 0.2253, 0.2849, 0.9123], ["O", 0.6714, 0.2536, 0.7132], ["Dy", 0.6119, 0.4727, 0.9267], ["O", 0.6551, 0.4381, 0.8137], ["O", 0.0581, 0.8635, 0.9147], ["O", 0.7157, 0.6904, 0.8438], ["O", 0.7856, 0.8199, 0.7727], ["N", 0.0376, 0.9971, 0.6349], ["O", 0.1607, 0.3512, 0.6308], ["Al", 0.002, 0.8171, 0.6519], ["O", 0.6744, 0.3381, 0.9642], ["O", 0.5014, 0.0073, 0.6335], ["Dy", 0.9215, 0.6898, 0.8321], ["O", 0.4057, 0.9217, 0.9051], ["O", 0.3326, 0.6659, 0.9622], ["O", 0.25, 0.8174, 0.763], ["O", 0.8812, 0.6993, 0.7295], ["O", 0.8312, 0.6622, 0.9626], ["Dy", 0.0458, 0.1386, 0.7839], ["Dy", 0.5149, 0.8485, 0.9369], ["N", 0.7384, 0.3174, 0.7714], ["O", 0.3476, 0.1007, 0.8654], ["O", 0.7589, 0.974, 0.9132], ["O", 0.1191, 0.5959, 0.902], ["O", 0.4136, 0.4707, 0.8214], ["N", 0.2417, 0.3524, 0.7687], ["O", 0.5009, 0.5074, 0.9624], ["O", 0.6327, 0.761, 0.719], ["O", 0.422, 0.6754, 0.8995], ["O", 0.1034, 0.7861, 0.6813], ["Al", 0.6823, 0.5117, 0.6473], ["O", 0.5178, 0.5044, 0.6333], ["Dy", 0.2465, 0.2403, 0.6593], ["Dy", 0.9272, 0.3862, 0.8831], ["Al", 0.9388, 0.806, 0.7633], ["O", 0.4808, 0.9973, 0.9638], ["O", 0.054, 0.5153, 0.7469], ["Dy", 0.629, 0.7895, 0.8746], ["Dy", 0.8854, 0.0135, 0.6631], ["Al", 0.185, 0.2088, 0.9478], ["N", 0.5187, 0.4003, 0.8744], ["Al", 0.5961, 0.9557, 0.6568], ["O", 0.339, 0.1478, 0.688], ["O", 0.6791, 0.2295, 0.8639], ["O", 0.3507, 0.4323, 0.6922]]}, "structure_after_r2scan": {"lattice_angstrom": [[9.228, 5.328, 0.0], [-9.228, 5.328, 0.0], [0.0, 0.0, 45.927]], "sites_fractional": [["Si", 0.0016, 0.497, 0.5977], ["Si", 0.1657, 0.8285, 0.595], ["Si", 0.0099, 0.9985, 0.5987], ["Si", 0.1669, 0.3366, 0.596], ["Si", 0.334, 0.6655, 0.5976], ["Si", 0.3375, 0.1626, 0.5962], ["Si", 0.5013, 0.4968, 0.5954], ["Si", 0.6655, 0.8318, 0.6001], ["Si", 0.5007, 0.9978, 0.597], ["Si", 0.6689, 0.3334, 0.5973], ["Si", 0.8368, 0.6651, 0.5951], ["Si", 0.8379, 0.1671, 0.5976], ["C", 0.1676, 0.663, 0.5831], ["C", 0.3349, 0.996, 0.5826], ["C", 0.1708, 0.1687, 0.5839], ["C", 0.336, 0.5001, 0.5832], ["C", 0.5016, 0.8325, 0.5839], ["C", 0.502, 0.3312, 0.5826], ["C", 0.6684, 0.6667, 0.584], ["C", 0.8366, 0.9979, 0.5855], ["C", 0.6686, 0.1656, 0.5846], ["C", 0.8357, 0.4984, 0.583], ["C", 0.0008, 0.8315, 0.5822], ["C", 0.0, 0.3318, 0.5824], ["Si", 0.1667, 0.6656, 0.5421], ["Si", 0.3338, 0.999, 0.5417], ["Si", 0.167, 0.167, 0.5424], ["Si", 0.3337, 0.5, 0.5419], ["Si", 0.5003, 0.8332, 0.5425], ["Si", 0.5002, 0.3329, 0.5418], ["Si", 0.667, 0.6674, 0.5422], ["Si", 0.8339, 0.9993, 0.5431], ["Si", 0.6671, 0.1665, 0.5425], ["Si", 0.834, 0.4995, 0.5419], ["Si", 0.9997, 0.833, 0.5415], ["Si", 0.9996, 0.3328, 0.5418], ["C", 0.1667, 0.5, 0.5283], ["C", 0.3333, 0.8333, 0.5283], ["C", 0.1667, 1.0, 0.5283], ["C", 0.3333, 0.3333, 0.5283], ["C", 0.5, 0.6667, 0.5283], ["C", 0.5, 0.1667, 0.5283], ["C", 0.6667, 0.5, 0.5283], ["C", 0.8333, 0.8333, 0.5283], ["C", 0.6667, 1.0, 0.5283], ["C", 0.8333, 0.3333, 0.5283], ["C", 0.0, 0.6667, 0.5283], ["C", 0.0, 0.1667, 0.5283], ["Si", 0.1667, 0.5, 0.487], ["Si", 0.3333, 0.8333, 0.487], ["Si", 0.1667, 1.0, 0.487], ["Si", 0.3333, 0.3333, 0.487], ["Si", 0.5, 0.6667, 0.487], ["Si", 0.5, 0.1667, 0.487], ["Si", 0.6667, 0.5, 0.487], ["Si", 0.8333, 0.8333, 0.487], ["Si", 0.6667, 1.0, 0.487], ["Si", 0.8333, 0.3333, 0.487], ["Si", 0.0, 0.6667, 0.487], ["Si", 0.0, 0.1667, 0.487], ["C", 0.1667, 0.6667, 0.4733], ["C", 0.3333, 0.0, 0.4733], ["C", 0.1667, 0.1667, 0.4733], ["C", 0.3333, 0.5, 0.4733], ["C", 0.5, 0.8333, 0.4733], ["C", 0.5, 0.3333, 0.4733], ["C", 0.6667, 0.6667, 0.4733], ["C", 0.8333, 0.0, 0.4733], ["C", 0.6667, 0.1667, 0.4733], ["C", 0.8333, 0.5, 0.4733], ["C", 0.0, 0.8333, 0.4733], ["C", 0.0, 0.3333, 0.4733], ["Si", 0.1667, 0.6667, 0.4322], ["Si", 0.3333, 0.0, 0.4322], ["Si", 0.1667, 0.1667, 0.4322], ["Si", 0.3333, 0.5, 0.4322], ["Si", 0.5, 0.8333, 0.4322], ["Si", 0.5, 0.3333, 0.4322], ["Si", 0.6667, 0.6667, 0.4322], ["Si", 0.8333, 0.0, 0.4322], ["Si", 0.6667, 0.1667, 0.4322], ["Si", 0.8333, 0.5, 0.4322], ["Si", 0.0, 0.8333, 0.4322], ["Si", 0.0, 0.3333, 0.4322], ["C", 1.0, 0.5, 0.4186], ["C", 0.1667, 0.8333, 0.4186], ["C", 0.0, 0.0, 0.4186], ["C", 0.1667, 0.3333, 0.4186], ["C", 0.3333, 0.6667, 0.4186], ["C", 0.3333, 0.1667, 0.4186], ["C", 0.5, 0.5, 0.4186], ["C", 0.6667, 0.8333, 0.4186], ["C", 0.5, 1.0, 0.4186], ["C", 0.6667, 0.3333, 0.4186], ["C", 0.8333, 0.6667, 0.4186], ["C", 0.8333, 0.1667, 0.4186], ["Si", 1.0, 0.5, 0.3774], ["Si", 0.1667, 0.8333, 0.3774], ["Si", 0.0, 0.0, 0.3774], ["Si", 0.1667, 0.3333, 0.3774], ["Si", 0.3333, 0.6667, 0.3774], ["Si", 0.3333, 0.1667, 0.3774], ["Si", 0.5, 0.5, 0.3774], ["Si", 0.6667, 0.8333, 0.3774], ["Si", 0.5, 1.0, 0.3774], ["Si", 0.6667, 0.3333, 0.3774], ["Si", 0.8333, 0.6667, 0.3774], ["Si", 0.8333, 0.1667, 0.3774], ["C", 0.1667, 0.6667, 0.3637], ["C", 0.3333, 0.0, 0.3637], ["C", 0.1667, 0.1667, 0.3637], ["C", 0.3333, 0.5, 0.3637], ["C", 0.5, 0.8333, 0.3637], ["C", 0.5, 0.3333, 0.3637], ["C", 0.6667, 0.6667, 0.3637], ["C", 0.8333, 0.0, 0.3637], ["C", 0.6667, 0.1667, 0.3637], ["C", 0.8333, 0.5, 0.3637], ["C", 0.0, 0.8333, 0.3637], ["C", 0.0, 0.3333, 0.3637], ["H", 0.1667, 0.6667, 0.3404], ["H", 0.3333, 0.0, 0.3404], ["H", 0.1667, 0.1667, 0.3404], ["H", 0.3333, 0.5, 0.3404], ["H", 0.5, 0.8333, 0.3404], ["H", 0.5, 0.3333, 0.3404], ["H", 0.6667, 0.6667, 0.3404], ["H", 0.8333, 0.0, 0.3404], ["H", 0.6667, 0.1667, 0.3404], ["H", 0.8333, 0.5, 0.3404], ["H", 0.0, 0.8333, 0.3404], ["H", 0.0, 0.3333, 0.3404], ["Si", 0.9974, 0.4991, 0.0016], ["Si", 0.1639, 0.8316, 0.0007], ["Si", 0.9984, 0.014, 0.9971], ["Si", 0.1674, 0.3408, 0.0011], ["Si", 0.3336, 0.6682, 0.9982], ["Si", 0.3317, 0.1706, 0.9983], ["Si", 0.4987, 0.501, 0.9975], ["Si", 0.6672, 0.8337, 0.0005], ["Si", 0.4933, 0.0008, 1.0], ["Si", 0.6632, 0.3341, 0.0002], ["Si", 0.8318, 0.6667, 0.9992], ["Si", 0.8236, 0.1653, 0.0024], ["C", 0.1659, 0.6655, 0.0135], ["C", 0.3288, 0.0012, 0.0135], ["C", 0.1658, 0.1716, 0.0132], ["C", 0.335, 0.5048, 0.0132], ["C", 0.4989, 0.8348, 0.0127], ["C", 0.4984, 0.3354, 0.0129], ["C", 0.6655, 0.6661, 0.013], ["C", 0.8311, 0.0023, 0.0138], ["C", 0.6597, 0.167, 0.0145], ["C", 0.8317, 0.5013, 0.0138], ["C", 0.9978, 0.8393, 0.0115], ["C", 0.996, 0.3321, 0.0141], ["Si", 0.167, 0.6662, 0.0548], ["Si", 0.3326, 0.0006, 0.0546], ["Si", 0.1664, 0.1668, 0.0544], ["Si", 0.3344, 0.5013, 0.0544], ["Si", 0.4994, 0.8331, 0.0544], ["Si", 0.4995, 0.3337, 0.0542], ["Si", 0.6662, 0.6658, 0.0543], ["Si", 0.8336, 0.0002, 0.0549], ["Si", 0.6647, 0.1664, 0.0552], ["Si", 0.8327, 0.5004, 0.0549], ["Si", 0.9994, 0.8352, 0.0539], ["Si", 0.9994, 0.3328, 0.0552], ["C", 0.1667, 0.5, 0.0684], ["C", 0.3333, 0.8333, 0.0684], ["C", 0.1667, 1.0, 0.0684], ["C", 0.3333, 0.3333, 0.0684], ["C", 0.5, 0.6667, 0.0684], ["C", 0.5, 0.1667, 0.0684], ["C", 0.6667, 0.5, 0.0684], ["C", 0.8333, 0.8333, 0.0684], ["C", 0.6667, 1.0, 0.0684], ["C", 0.8333, 0.3333, 0.0684], ["C", 0.0, 0.6667, 0.0684], ["C", 0.0, 0.1667, 0.0684], ["Si", 0.1667, 0.5, 0.1096], ["Si", 0.3333, 0.8333, 0.1096], ["Si", 0.1667, 1.0, 0.1096], ["Si", 0.3333, 0.3333, 0.1096], ["Si", 0.5, 0.6667, 0.1096], ["Si", 0.5, 0.1667, 0.1096], ["Si", 0.6667, 0.5, 0.1096], ["Si", 0.8333, 0.8333, 0.1096], ["Si", 0.6667, 1.0, 0.1096], ["Si", 0.8333, 0.3333, 0.1096], ["Si", 0.0, 0.6667, 0.1096], ["Si", 0.0, 0.1667, 0.1096], ["C", 0.1667, 0.6667, 0.1234], ["C", 0.3333, 0.0, 0.1234], ["C", 0.1667, 0.1667, 0.1234], ["C", 0.3333, 0.5, 0.1234], ["C", 0.5, 0.8333, 0.1234], ["C", 0.5, 0.3333, 0.1234], ["C", 0.6667, 0.6667, 0.1234], ["C", 0.8333, 0.0, 0.1234], ["C", 0.6667, 0.1667, 0.1234], ["C", 0.8333, 0.5, 0.1234], ["C", 0.0, 0.8333, 0.1234], ["C", 0.0, 0.3333, 0.1234], ["Si", 0.1667, 0.6667, 0.1645], ["Si", 0.3333, 0.0, 0.1645], ["Si", 0.1667, 0.1667, 0.1645], ["Si", 0.3333, 0.5, 0.1645], ["Si", 0.5, 0.8333, 0.1645], ["Si", 0.5, 0.3333, 0.1645], ["Si", 0.6667, 0.6667, 0.1645], ["Si", 0.8333, 0.0, 0.1645], ["Si", 0.6667, 0.1667, 0.1645], ["Si", 0.8333, 0.5, 0.1645], ["Si", 0.0, 0.8333, 0.1645], ["Si", 0.0, 0.3333, 0.1645], ["C", 1.0, 0.5, 0.1781], ["C", 0.1667, 0.8333, 0.1781], ["C", 0.0, 0.0, 0.1781], ["C", 0.1667, 0.3333, 0.1781], ["C", 0.3333, 0.6667, 0.1781], ["C", 0.3333, 0.1667, 0.1781], ["C", 0.5, 0.5, 0.1781], ["C", 0.6667, 0.8333, 0.1781], ["C", 0.5, 1.0, 0.1781], ["C", 0.6667, 0.3333, 0.1781], ["C", 0.8333, 0.6667, 0.1781], ["C", 0.8333, 0.1667, 0.1781], ["Si", 1.0, 0.5, 0.2193], ["Si", 0.1667, 0.8333, 0.2193], ["Si", 0.0, 0.0, 0.2193], ["Si", 0.1667, 0.3333, 0.2193], ["Si", 0.3333, 0.6667, 0.2193], ["Si", 0.3333, 0.1667, 0.2193], ["Si", 0.5, 0.5, 0.2193], ["Si", 0.6667, 0.8333, 0.2193], ["Si", 0.5, 1.0, 0.2193], ["Si", 0.6667, 0.3333, 0.2193], ["Si", 0.8333, 0.6667, 0.2193], ["Si", 0.8333, 0.1667, 0.2193], ["C", 0.1667, 0.6667, 0.233], ["C", 0.3333, 0.0, 0.233], ["C", 0.1667, 0.1667, 0.233], ["C", 0.3333, 0.5, 0.233], ["C", 0.5, 0.8333, 0.233], ["C", 0.5, 0.3333, 0.233], ["C", 0.6667, 0.6667, 0.233], ["C", 0.8333, 0.0, 0.233], ["C", 0.6667, 0.1667, 0.233], ["C", 0.8333, 0.5, 0.233], ["C", 0.0, 0.8333, 0.233], ["C", 0.0, 0.3333, 0.233], ["H", 0.1667, 0.6667, 0.2563], ["H", 0.3333, 0.0, 0.2563], ["H", 0.1667, 0.1667, 0.2563], ["H", 0.3333, 0.5, 0.2563], ["H", 0.5, 0.8333, 0.2563], ["H", 0.5, 0.3333, 0.2563], ["H", 0.6667, 0.6667, 0.2563], ["H", 0.8333, 0.0, 0.2563], ["H", 0.6667, 0.1667, 0.2563], ["H", 0.8333, 0.5, 0.2563], ["H", 0.0, 0.8333, 0.2563], ["H", 0.0, 0.3333, 0.2563], ["O", 0.6785, 0.6583, 0.9075], ["Al", 0.2242, 0.9652, 0.827], ["Dy", 0.2427, 0.5022, 0.9254], ["N", 0.3988, 0.1191, 0.748], ["Dy", 0.8485, 0.8296, 0.9333], ["O", 0.8149, 0.4436, 0.9176], ["O", 0.1748, 0.353, 0.9653], ["Al", 0.7528, 0.6853, 0.704], ["O", 0.3369, 0.6621, 0.633], ["O", 0.8377, 0.6583, 0.6323], ["O", 0.6996, 0.0201, 0.6891], ["O", 0.9414, 0.2817, 0.9238], ["Al", 0.5727, 0.1242, 0.7472], ["O", 0.1638, 0.813, 0.9653], ["Dy", 0.2352, 0.2578, 0.8627], ["N", 0.1958, 0.5656, 0.8026], ["O", 0.0277, 0.2113, 0.6796], ["Al", 0.0859, 0.6014, 0.7754], ["Dy", 0.7276, 0.2441, 0.8222], ["O", 0.9989, 0.4811, 0.6328], ["O", 0.1107, 0.7921, 0.8426], ["O", 0.7988, 0.1657, 0.9662], ["Al", 0.5516, 0.4434, 0.8437], ["Dy", 0.3046, 0.7967, 0.8709], ["O", 0.649, 0.5227, 0.6839], ["N", 0.0724, 0.9381, 0.7651], ["Dy", 0.1299, 0.3312, 0.7242], ["Al", 0.6012, 0.6378, 0.7596], ["O", 0.67, 0.3512, 0.6327], ["O", 0.9345, 0.2646, 0.8015], ["O", 0.5461, 0.9418, 0.7484], ["Al", 0.8786, 0.1091, 0.9389], ["Dy", 0.4084, 0.7973, 0.7948], ["O", 0.3163, 0.9469, 0.7964], ["O", 0.45, 0.6312, 0.7759], ["N", 0.5724, 0.452, 0.7566], ["Dy", 0.4415, 0.6047, 0.6645], ["O", 0.4743, 0.8104, 0.8405], ["O", 0.9117, 0.4506, 0.8378], ["O", 0.452, 0.8114, 0.6863], ["O", 0.1512, 0.822, 0.6302], ["Al", 0.832, 0.3382, 0.9475], ["N", 0.9973, 0.0534, 0.9587], ["O", 0.9431, 0.3843, 0.6892], ["O", 0.8699, 0.8122, 0.6799], ["N", 0.9113, 0.5993, 0.7839], ["O", 0.6808, 0.8404, 0.965], ["Al", 0.0587, 0.4169, 0.8256], ["Al", 0.8867, 0.2863, 0.7645], ["N", 0.9011, 0.1694, 0.7379], ["Al", 0.9974, 0.3375, 0.6528], ["O", 0.8538, 0.1774, 0.6338], ["Al", 0.8122, 0.2058, 0.706], ["Dy", 0.3112, 0.9598, 0.6634], ["Dy", 0.3955, 0.2576, 0.7839], ["N", 0.6535, 0.8315, 0.638], ["O", 0.9877, 0.4844, 0.9655], ["Dy", 0.011, 0.6538, 0.9328], ["Dy", 0.2873, 0.9902, 0.9363], ["O", 0.1707, 0.098, 0.8231], ["Al", 0.719, 0.4435, 0.7763], ["Al", 0.3068, 0.4743, 0.7934], ["N", 0.3237, 0.1755, 0.9611], ["Dy", 0.0229, 0.6094, 0.7108], ["N", 0.0943, 0.3479, 0.8581], ["Al", 0.5828, 0.8772, 0.7163], ["Al", 0.2428, 0.9423, 0.7596], ["O", 0.3453, 0.1502, 0.6313], ["Al", 0.5035, 0.1517, 0.8763], ["Dy", 0.4898, 0.3057, 0.7128], ["O", 0.2232, 0.2853, 0.9122], ["O", 0.6529, 0.2187, 0.7133], ["Dy", 0.5979, 0.4426, 0.9264], ["O", 0.635, 0.3904, 0.8152], ["O", 0.06, 0.8621, 0.9153], ["O", 0.6819, 0.6306, 0.8468], ["O", 0.7636, 0.7629, 0.7762], ["N", 0.0339, 0.9896, 0.6356], ["O", 0.16, 0.3504, 0.632], ["Al", 0.9958, 0.8074, 0.6525], ["O", 0.6759, 0.3343, 0.9643], ["O", 0.4974, 0.9948, 0.6341], ["Dy", 0.8891, 0.6413, 0.8307], ["O", 0.4392, 0.9898, 0.9027], ["O", 0.3404, 0.6716, 0.9618], ["O", 0.1939, 0.7521, 0.7517], ["O", 0.8666, 0.6629, 0.7283], ["O", 0.8363, 0.662, 0.963], ["Dy", 0.0262, 0.0982, 0.783], ["Dy", 0.5294, 0.8627, 0.9367], ["N", 0.7077, 0.2629, 0.7727], ["O", 0.3658, 0.0298, 0.8525], ["O", 0.7599, 0.9684, 0.9136], ["O", 0.1265, 0.5969, 0.9008], ["O", 0.3889, 0.4189, 0.8243], ["N", 0.2212, 0.3083, 0.7696], ["O", 0.5008, 0.5004, 0.9621], ["O", 0.6265, 0.7318, 0.7213], ["O", 0.425, 0.7013, 0.9], ["O", 0.1017, 0.7849, 0.6817], ["Al", 0.6754, 0.5029, 0.6469], ["O", 0.5132, 0.4962, 0.6322], ["Dy", 0.2253, 0.219, 0.6594], ["Dy", 0.9227, 0.3695, 0.8831], ["Al", 0.9164, 0.7586, 0.7633], ["O", 0.4769, 0.9947, 0.9642], ["O", 0.0291, 0.4602, 0.7487], ["Dy", 0.6167, 0.7616, 0.8733], ["Dy", 0.8682, 0.9957, 0.6615], ["Al", 0.1841, 0.2094, 0.9476], ["N", 0.4924, 0.3242, 0.8769], ["Al", 0.573, 0.9203, 0.6571], ["O", 0.3194, 0.1302, 0.6885], ["O", 0.6857, 0.1982, 0.8681], ["O", 0.328, 0.4082, 0.6931]]}, "definitions": "The barrier for holes is the channel's valence edge less the insulator's, and that for electrons is the insulator's conduction edge less the channel's. By our own rule, the glass's valence edge passes over one filled level for every 20 anions, which in oxides usually puts it 0.2 to 0.7 eV under the highest, and with nitrogen can put it further. Its conduction edge passes over up to as many empty levels that are spread over fewer than ten atoms.", "run_times": ["r²SCAN and HSE06 on the channel's crystal in our DFT code (8 atoms): 8 s on 16 vCPUs (Intel Xeon).", "melt, quench and vibrations of the glass with PET-MAD, 6 runs (109 atoms): 1,668 to 1,944 s each on 4 vCPUs (AMD EPYC).", "r²SCAN relaxation of the glass in our DFT code, 6 runs (109 atoms): 128 to 731 s each on 16 vCPUs (AMD EPYC, Intel Xeon).", "levels of the glass in our DFT code, once with HSE06 and twice with dielectric-dependent PBE0, 6 runs (109 atoms): 187 to 543 s each on 16 vCPUs (AMD EPYC, Intel Xeon).", "melt and quench of the insulator on the channel with PET-MAD, 10 runs (283 atoms): 1,103 to 1,355 s each on 16 vCPUs (AMD EPYC).", "r²SCAN relaxation of the stack in our DFT code, 10 runs (379 atoms): 196 to 485 s each on 16 vCPUs (AMD EPYC, Intel Xeon)."]}